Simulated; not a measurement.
{"formula": "CsCoScSe3", "space_group": "Cmcm", "property": "effective masses", "method": {"name": "r²SCAN+rVV10 without spin–orbit coupling or phonons, as the bare bands' conductivity masses, averaged over each edge's carriers at 300 K", "program": "The DFT code and BoltzTraP2 26.3.1", "known_error": "We have no test on magnets, whose masses depend strongly on the functional."}, "notes": ["A carrier's mass is the harmonic mean over directions.", "The distance to the next band is the least at one k-point, among the states within 0.1 eV of the edge.", "The moments are held in their order, which a real crystal may have lost at 300 K. Another order, even of nearly the same energy, can halve or double a heavy mass.", "Values are capped at 50 mₑ. A heavier mass is only rough, and the interpolation's noise can make it far too light.", "The remaining notes are on the crystal's structure and ground state.", "r²SCAN's large moments can open a gap in a chalcogenide or pnictide of Fe, Co or Ni that is really a metal, as FeSe is, though a real gap may also be over twice as wide.", "r²SCAN+rVV10 can choose the wrong magnetic order, or give one to a crystal that really has none."], "caution": "Some of these results are doubtful; see the notes after them.", "structure": {"cell": {"a": 3.94, "b": 15.848, "c": 10.371}, "sites": [["Cs", "4c", 0, 0.2578, 0.25], ["Co", "4c", 0, 0.5351, 0.25], ["Sc", "4a", 0, 0, 0], ["Se", "4c", 0, 0.9464, 0.25], ["Se", "8f", 0, 0.3866, 0.5539]], "relaxed_in": "r²SCAN+rVV10", "starting_structure": "a calculated one, made by putting other elements into a structure from the Materials Project or the Crystallography Open Database and relaxing it with the learned potential PET-OMat"}, "values": {"electron_mass_mₑ": 2.2, "electron_masses_by_direction_mₑ": {"along c": 1.1, "along a": 2.0, "along b": "over 50"}, "electron_density_of_states_mass_mₑ": 5.8, "effective_density_of_conduction_states_at_300_K_per_cm3": 3.5e+20, "distance_to_the_next_conduction_band_of_its_spin_eV": 0.0, "hole_mass_mₑ": 0.79, "hole_masses_by_direction_mₑ": {"along c": 0.4, "along a": 0.76, "along b": "over 50"}, "hole_density_of_states_mass_mₑ": 1.9, "effective_density_of_valence_states_at_300_K_per_cm3": 6.4e+19, "distance_to_the_next_valence_band_of_its_spin_eV": 0.28}, "ground_state": {"method": "r²SCAN+rVV10", "program": "dft", "energy_above_hull_meV_per_atom": 0, "magnetic_order": "antiferromagnetic"}, "notes_on_the_results": {"notes": ["Electrons: 1.15 mₑ along c, 1.99 along a and 83 along b, with a harmonic mean of 2.17. Their density-of-states mass, with all bands and valleys, is 5.76 mₑ. At the edge's own wavevector, the next band of its spin lies 0.35 eV higher. Among the states within 0.1 eV of the edge, that vertical distance falls to zero.", "Holes: 0.40 mₑ along c, 0.76 along a and 490 along b, with a harmonic mean of 0.79. Their density-of-states mass, with all bands and valleys, is 1.87 mₑ. At the edge's own wavevector, the next band of its spin lies 0.42 eV lower. Among the states within 0.1 eV of the edge, that vertical distance falls to about 0.28 eV.", "The gap of these bands, 0.81 eV, is well under HSE06's, 2.11, but HSE06 can overstate the gaps of such compounds, so either may be the nearer.", "The magnetic cell is twice as large as the crystal's primitive cell. That folds the bands, so the next band can be the same one, brought from another wavevector."]}, "run_times": {"this_property": ["r²SCAN+rVV10 single point with band energies, 7 runs (24 atoms, 60 k-points, spin-polarised): from 40 s (bands at 32 k-points) to 5.4 min (bands at 320 k-points) on 16 vCPUs, summing to 24 min.", "BoltzTraP2, band interpolation and Boltzmann transport (24 atoms, 18 bands, 733 irreducible k-points): 26 s on 4 vCPUs (AMD EPYC).", "Together these used 6.3 vCPU-hours."]}}